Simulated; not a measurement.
{"kind": "the pinning of a ferroelectric domain wall by a point defect", "material": "Hf₀.₅Zr₀.₅O₂ (ordered, in planes that alternate along c)", "phase": "the polar orthorhombic phase (Pca2₁), with its long axis a, its polar and spacer layers of oxygen stacked along b, and its polar axis c. Its non-polar parent is taken as the cubic fluorite", "condition": "on its own relaxed lattice", "wall": "180° wall on (010), with the tetragonal pattern reversed and the polar layers in register, which is locally Pbca", "domains": "B is A under the operation (a,b,−c) about a cation's site of the cubic fluorite. The tetragonal pattern is the oxygen columns' alternating shift along a.", "route": "As the wall moves, the threefold oxygens pass through the cations' plane, into the next tetrahedron along c. A layer that is half switched shears towards the monoclinic phase, and isn't counted as a form of this wall.", "defect": "La in place of Hf paired with a vacancy of O, with a charge of +1", "site": "at (0, 0, 0) and (−0.25, −0.25, 0.25) of the non-polar parent's cell. The oxygen's site has 3 cation neighbours in A and 3 in B", "method": "Plane-wave PAW DFT at 0 K, with no applied field and no zero-point energy, in our DFT code, whose builds are named with the runs below. The main method is r²SCAN+rVV10, on whose forces the structures were relaxed. The periodic cell has 168 sites and two walls, and is 35 Å long. Its vectors are held at the clean cell's, midway through a step. The defect repeats every 7.3 Å along the wall, one to 53 Å², and every energy is for that area. A uniform background balances its charge, with no correction. Its images make a charged sheet, whose field can attract a wall that is more polarisable than a domain. One wall was put at 4 places, 5.0 Å apart. At each, the defect began on its own site, wherever the switching had carried that, and its diffusion wasn't searched. Deep in a domain the defect lies 12.0 Å or more from either wall. Each time DFT relaxed it, the learned potential PET-MAD then relaxed 11 shaken copies, and DFT tried the lowest other forms that it found, and those from the wall's other places, if any. PET-MAD also relaxed up to 21 starts each time with one nearby oxygen moved by about 1 Å. DFT tried up to three low forms from those, and any like forms from the other places, short of a hop, which lowered none of the structures. Switching carries one part of the defect along, and a wall that leaves it behind wasn't calculated. A wall's stated distance leaves out any slide or lean of under a fifth of a step. At its lowest place, the host's moves and any empty site count from a clean cell whose wall lies only about there, which can shift them by 0.1 Å or more. A climbing elastic band joins each place to the next. It began on the clean wall's path, and on another too where PET-MAD found a lower one from other orders of the moving rows. Those bands passed a lower form, which was relaxed as a further place, without shaken copies. Its band was split there, and the parts were relaxed again. The values in r²SCAN, PBEsol, LDA and HSE06 are single points on the main method's structures, stretched to each one's own lattice, which tend to agree better than separate relaxations would. Our DFT code's energies are on a shifted 2×2×1 k-mesh, at a cutoff of 540 eV (510 in HSE06). Its search for lower electronic states was on for each of those points, which were closed shells, without spin.", "numerical_checks": "For 55 cases in AlN, GaN and ZnO, a cell of 1.5 or 2 times the area, with longer columns, changed 54 bindings by 0.012 eV on average (7% of their mean size, and 0.15 eV at most, though some under 0.04 eV rose by half or more), and one by 0.22 eV, or 46% (GaN's N vacancy with a charge of +3, which took another form in the wider cell). But the barrier through the defect, less the clean wall's, fell in 46 of the 47 that have one, on average by about 100% of its mean size, and in nine enough to change its sign. For three defects in PbTiO₃, at 2.25 times the area, those two changes were 27% and 87%. For six at HfO₂'s Pbca wall, at twice the area, they were 7% and 104%, and for a charged vacancy the second changed sign. At another of HfO₂'s (010) walls three bindings fell by 8 to 38%, most for a charged vacancy that had held the wall partway through a step. So barriers, and such bindings, hold only for the cell that is named. Other walls of fluorites, and the niobates, hadn't been compared so. In 16 cases VASP's bindings on the same structures differed by 4% on average. Three times as many shaken copies changed none of 15 defects in AlN, HfO₂ and PbTiO₃ by over 1 meV, but shakes can miss a lower form altogether. Only fluorites can have had such starts, and the method says if they did. ", "lab_check": "No measured wall energy, barrier or binding energy was found for HfO₂ or ZrO₂, so these values are unchecked. Of the first twelve 180° walls calculated in Hf₀.₅Zr₀.₅O₂, the main method's lowest is the one that is locally Pbca, which is the one that has been imaged (PMC8814215). That is a weak test, since earlier calculations agree. A preprint's line scans find more La at two of HfO₂'s walls than in the domains (arXiv:2603.15041), and our mark, set beforehand, was that La paired with a vacancy binds by over 0.05 eV at more than half of the walls. It does so at four of the six that were calculated, one of them by only 0.07 eV, and the other two give no binding, since the vacancy hops. That too is weak, as it tests only a sign, and our rule for telling a hop was settled after those runs.", "doubts": ["Some of these results are doubtful; see the notes after them."], "frame": "The wall lies in the xy plane, with the domain A above it and B below, and a step moves it upwards, so that B grows. From the non-polar parent, A's cations are shifted against its anions towards +x, and B's towards −x, and at a 90° wall both towards +z as well. A row is a line of atoms along x.", "energy_deep_in_B_less_that_deep_in_A_eV": {"r²SCAN+rVV10": 0.0, "r²SCAN": 0.0, "PBEsol": 0.001, "LDA": 0.001, "HSE06": 0.001}, "clean_wall's_barrier_eV": {"r²SCAN+rVV10": 0.743, "r²SCAN": 0.774, "PBEsol": 0.729, "LDA": 0.766, "HSE06": 0.849}, "as_the_wall_passes": {"states": ["defect deep in A", "wall 8.2 Å below the pair's middle", "top of band 1", "wall 3.2 Å below the pair's middle", "top of band 2", "wall 0.4 Å above the pair's middle, after a hop", "top of band 3", "wall 1.9 Å above the pair's middle", "top of band 4", "wall 6.9 Å above the pair's middle", "defect deep in B"], "energies_eV": {"r²SCAN+rVV10": [0.0, 0.021, 0.959, 0.057, 0.558, -0.112, 0.463, 0.042, 0.86, 0.012, 0.0], "r²SCAN": [0.0, 0.024, 1.005, 0.041, 0.581, -0.168, 0.449, 0.031, 0.884, 0.012, 0.0], "PBEsol": [0.0, 0.021, 0.939, 0.065, 0.577, -0.159, 0.427, 0.036, 0.835, 0.013, 0.001], "LDA": [0.0, 0.02, 0.965, 0.101, 0.619, -0.144, 0.46, 0.044, 0.874, 0.013, 0.001], "HSE06": [0.0, 0.026, 1.09, 0.026, 0.636, -0.257, 0.426, 0.019, 0.955, 0.014, 0.001]}}, "in_r²SCAN+rVV10": {"clean_wall_energy_mJ_per_m2": -31, "single_domain": {"lattice_Å": {"a": 5.251, "b": 5.039, "c": 5.063}, "change_of_polarisation_as_the_wall_passes_by_Berry_phases_µC_per_cm2": 134.4}, "deep_in_A": {"La in place of Hf": {"distances_to_the_nearest_counter_ions_Å": [2.27, 2.37, 2.38, 2.38, 2.42, 2.45, 2.81, 3.27], "Bader_charge": 2.11}, "a vacancy of O": {"distances_of_the_nearest_counter_ions_from_the_empty_site_Å": [1.85, 2.33, 2.34, 3.27]}, "from_the_first_part_to_the_second_Å": [0.71, -0.75, -1.54], "furthest_move_of_a_host_atom": "O, by 0.35 Å"}, "deep_in_B": {"La in place of Hf": {"distances_to_the_nearest_counter_ions_Å": [2.26, 2.37, 2.38, 2.38, 2.42, 2.45, 2.81, 3.26], "Bader_charge": 2.11}, "a vacancy of O": {"distances_of_the_nearest_counter_ions_from_the_empty_site_Å": [1.85, 2.33, 2.33, 3.27]}, "from_the_first_part_to_the_second_Å": [-0.72, -0.74, -1.54], "furthest_move_of_a_host_atom": "O, by 0.35 Å"}, "at_the_lowest_of_the_wall's_places": {"note": "The defect has left its named site here."}}, "from_the_last_filled_level_to_the_first_empty_one_on_the_k-mesh_deep_in_A_deep_in_B_and_at_the_lowest_place_eV": {"about": "The charged sheet bends the bands across this cell, which can narrow these by 1 eV or more, and in a squat cell its images can widen them. So they're neither the crystal's gap nor a lone defect's level.", "r²SCAN+rVV10": [3.44, 3.44, 3.89], "HSE06": [4.43, 4.44, 4.94], "with_the_walls_and_no_defect": {"r²SCAN+rVV10": 4.6, "HSE06": 5.72}}, "structure_in_r²SCAN+rVV10": {"about": "The atoms within 3.9 Å of the first-named part of the defect at the lowest of the wall's places, in Å from it. It has hopped there, and a vacancy's centre is still its old site.", "atoms": ["La 0.000 0.000 0.000", "O -1.234 -1.445 1.307", "O 1.405 1.228 1.531", "O -1.258 1.258 1.633", "O 1.339 -1.574 1.312", "O -0.910 2.067 -0.965", "O 1.708 1.244 -1.271", "O -1.531 -1.511 -1.376", "O 1.457 -1.666 -1.407", "O -3.042 0.702 -0.774", "Zr -2.502 2.370 0.300", "Zr 2.327 -0.188 -2.677", "Zr 2.750 2.319 0.252", "Zr -2.475 -0.301 2.609", "Zr 2.580 -0.284 2.566", "Hf -0.027 2.543 -2.623", "Hf -0.137 -2.629 -2.549", "Hf 0.073 2.653 2.531", "Hf 0.043 -2.586 2.624", "O 0.727 -0.823 3.573", "Zr -2.312 -2.932 0.252", "Zr -2.751 -0.316 -2.549", "Zr 2.561 -2.881 0.300", "O -1.343 0.988 -3.490"]}, "notes_on_the_results": {"doubts": ["In 1 of the 11 states, which are marked below, an atom has entered the vacancy's cage of counter-ions or gone over halfway to its site, or lies over 1.8 Å off the clean wall's path. Their energies include that hop, so no binding, barrier or difference between the domains is given that would rest on them."]}, "run_times": ["r²SCAN+rVV10 relaxation of the unit cell in our DFT code, with starts or steps proposed by the learned potential PET-MAD, and its Berry phases (12 atoms): 55 s on 8 vCPUs (AMD EPYC).", "r²SCAN+rVV10 relaxations and elastic bands of a clean wall in our DFT code, with starts or steps proposed by the learned potential PET-MAD (84 atoms): 2,424 s on 8 vCPUs (AMD EPYC).", "r²SCAN+rVV10 single points in our DFT code, with a search for lower electronic states (84 atoms): 437 s on 8 vCPUs (AMD EPYC).", "r²SCAN+rVV10 relaxations and elastic bands of the clean wall in the defect's cell, in our DFT code, with starts or steps proposed by the learned potential PET-MAD (168 atoms): 2,375 s on 16 vCPUs (AMD EPYC).", "r²SCAN+rVV10 relaxations of the defect with the wall at one place, in our DFT code, with starts or steps proposed by the learned potential PET-MAD, 7 runs (167 atoms): 108 to 375 s each on 16 vCPUs (AMD EPYC, Intel Xeon).", "r²SCAN+rVV10 relaxations in our DFT code, where the defect's forms at the wall's places differed, from each other's, 2 runs (167 atoms): 10 to 426 s each on 16 vCPUs (AMD EPYC).", "a search by the learned potential PET-MAD for forms of the defect with one anion moved far, and r²SCAN+rVV10 relaxations in our DFT code of any low ones, 6 runs (167 atoms): 209 to 2,389 s each on 16 vCPUs (AMD EPYC, Intel Xeon).", "r²SCAN+rVV10 elastic bands of one step of the wall, in our DFT code, with starts or steps proposed by the learned potential PET-MAD, 3 runs (167 atoms): 760 to 1,766 s each on 16 vCPUs (AMD EPYC).", "r²SCAN+rVV10 elastic band in our DFT code, repeated with more images, with starts or steps proposed by the learned potential PET-MAD, 2 runs (167 atoms): 657 to 726 s each on 16 vCPUs (AMD EPYC).", "r²SCAN+rVV10 single points in our DFT code, with a search for lower electronic states, 2 runs (167 to 168 atoms): 890 to 1,927 s each on 16 vCPUs (AMD EPYC, Intel Xeon).", "r²SCAN relaxation of the unit cell in our DFT code, with starts or steps proposed by the learned potential PET-MAD, and its Berry phases (12 atoms): 61 s on 8 vCPUs (AMD EPYC).", "r²SCAN single points in our DFT code, with a search for lower electronic states, 2 runs (167 to 168 atoms): 510 to 1,255 s each on 16 vCPUs (AMD EPYC).", "PBEsol relaxation of the unit cell in our DFT code, with starts or steps proposed by the learned potential PET-MAD, and its Berry phases (12 atoms): 62 s on 8 vCPUs (AMD EPYC).", "PBEsol single points in our DFT code, with a search for lower electronic states, 2 runs (167 to 168 atoms): 117 to 1,187 s each on 16 vCPUs (AMD EPYC, Intel Xeon).", "LDA relaxation of the unit cell in our DFT code, with starts or steps proposed by the learned potential PET-MAD, and its Berry phases (12 atoms): 55 s on 8 vCPUs (AMD EPYC).", "LDA single points in our DFT code, with a search for lower electronic states, 2 runs (167 to 168 atoms): 130 to 1,287 s each on 16 vCPUs (AMD EPYC, Intel Xeon).", "HSE06 relaxation of the unit cell in our DFT code, with starts or steps proposed by the learned potential PET-MAD (12 atoms): 60 s on 8 vCPUs (AMD EPYC).", "HSE06 single points in our DFT code, with a search for lower electronic states (168 atoms): 93 s on one H200.", "HSE06 single points in our DFT code, with a search for lower electronic states (167 atoms): 210 s on one H100."]}